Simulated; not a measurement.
{"formula": "AgMn4O8", "space_group": "C2/m", "property": "relaxed structure and formation energy", "method": {"name": "r²SCAN+U (U = 1.7 eV on Mn)", "program": "dft", "known_error": "On oxides and halides with a U in our tests, it missed measured formation enthalpies by 0.03 eV per atom and volumes by 1% on average. Its competing phases and elements may have used any of our builds. Put on one zero, their energies agreed within 0.13 meV per atom in nine of ten, but about one magnetic run in fifty ended in another state."}, "notes": ["A learned potential took the relaxation's first steps, and DFT finished it. No distortion of lower symmetry was looked for, except any that an order of spins or orbitals brings, so the crystal may be unstable against one.", "The hull is built from a list of measured and predicted phases of these elements, in the same method. Most of those were relaxed by a learned potential and then loosely by DFT, which in a few left the potential's cell as it was.", "The energies of the metals with a U, and of O₂, F₂ and Cl₂, each have a shift that is fitted to measured formation enthalpies.", "The states at the Fermi level are averaged over about 0.1 eV.", "A label such as Mn1 counts that element's sites, in the structure's order.", "The formation energy is relative to fcc Ag, Mn's fitted energy and O₂'s fitted energy.", "r²SCAN+U can choose the wrong magnetic order, or give one to a crystal that really has none."], "caution": "Some of these results are doubtful; see the notes after them.", "structure": {"cell": {"a": 10.252, "b": 5.725, "c": 7.646, "beta": 131.88}, "sites": [["Ag", "2a", 0, 0, 0], ["Mn", "4h", 0, 0.249, 0.5], ["Mn", "4i", 0.2563, 0, 0.5155], ["O", "4i", 0.1681, 0, 0.6669], ["O", "4i", 0.332, 0, 0.3428], ["O", "8j", 0.0875, 0.242, 0.3201]], "relaxed_in": "r²SCAN+U (U = 1.7 eV on Mn)", "before_relaxation": {"source": "a calculated one from the Alexandria database", "space_group": "C2/m", "cell": {"a": 10.508, "b": 5.843, "c": 7.533, "beta": 130.4}, "sites": [["Ag", "2a", 0, 0, 0], ["Mn", "4h", 0, 0.249, 0.5], ["Mn", "4i", 0.2572, 0, 0.5186], ["O", "4i", 0.1627, 0, 0.6676], ["O", "4i", 0.3379, 0, 0.3461], ["O", "8j", 0.0926, 0.2394, 0.3173]]}}, "values": {"formation_energy_eV_per_atom": -1.634, "energy_above_hull_meV_per_atom": 78, "band_gap_eV": 0.0, "states_at_fermi_level_per_eV_per_atom": 0.2, "unenhanced_sommerfeld_coefficient_mJ_per_K2_per_mol_of_atoms": 0.46, "density_g_per_cm3": 4.53, "volume_Å3_per_atom": 12.85, "magnetic_order": "ferromagnetic", "kind_of_order_is_decided_in_this_method": true, "net_moment_μB_per_formula_unit": 13.0, "dimensions_of_bonding": 3, "is_polar": false, "nearest_neighbours_Å": {"Mn–O": 1.89, "Ag–O": 2.4}, "neighbours": {"Ag": "6 O (4 at 2.40 and 2 at 2.56 Å)", "Mn1": "6 O (2 at 1.92, 2 at 1.93 and 2 at 2.08 Å) [MnO₆ octahedron, angles 80 to 102°]", "Mn2": "6 O at 1.89 to 1.93 Å [MnO₆ octahedron, angles 83 to 102°]", "O1": "3 Mn (1 at 1.89 and 2 at 1.92 Å)", "O2": "3 Mn at 1.93 Å and 1 Ag at 2.56 Å", "O3": "3 Mn (1 at 1.91, 1 at 1.92 and 1 at 2.08 Å) and 1 Ag at 2.40 Å"}, "shortest_distances_of_other_pairs_Å": {"Mn–Mn": 2.85, "Ag–Mn": 2.93}, "lowest_mixture_of_other_formulas": [{"formula": "MnO2", "space_group": "P4_2/mnm", "share_of_atoms": 0.692, "formation_energy_eV_per_atom": -1.836, "structure_is_from": "the Materials Project"}, {"formula": "AgMnO2", "space_group": "C2/m", "share_of_atoms": 0.308, "formation_energy_eV_per_atom": -1.402, "structure_is_from": "the Materials Project"}], "energy_above_that_mixture_meV_per_atom": 68}, "notes_on_the_results": {"notes": ["Through its 6 O, Ag shares faces with 2 Mn, and corners with 12 Mn. Through its 6 O, Mn1 shares edges with 6 Mn, and corners with 4 Ag. Through its 6 O, Mn2 shares a face with 1 Ag, edges with 6 Mn, and corners with 2 Ag.", "The crystal lies 78 meV per atom above another structure of this formula, one from OQMD in space group I4/m. That structure has a formation energy of −1.712 eV per atom and 10.6 Å³ per atom, and is listed with 13 atoms in its primitive cell. On its own mesh of k-points, that structure's gap is zero in r²SCAN+U (a full calculation may find another magnetic order, and a gap that differs by about 1 eV).", "Occupations of the d shells' natural orbitals, out of 1 for each spin, with U = 1.7 eV on Mn: Mn1, majority 0.99 × 3, 0.82, 0.50 and minority 0.27, 0.21, 0.09, 0.08, 0.07; Mn2, majority 0.99 × 3, 0.52 × 2 and minority 0.32, 0.31, 0.11 × 3.", "The electrons with a U may settle in several states, and this is the lowest that a search found in this cell.", "The crystal comes out as a metal with its U, which suits insulators: a U favours moments, and an order of charges or orbitals that would open a gap can be missed."]}, "run_times": {"relaxation_and_ground_state": ["The learned potential PET-OMat, first guess at the structure, which DFT may not use (13 atoms): 12 s on 4 vCPUs (AMD EPYC).", "r²SCAN+U single point, 12 runs (13 atoms, spin-polarised): from 9 s to 22 s (both of those: 60 k-points) on 4 vCPUs (AMD EPYC), summing to 2.5 min.", "r²SCAN+U single point, 18 runs (spin-polarised): from 8 s (13 atoms, 180 k-points, light settings) to 55 s (26 atoms, 300 k-points) on 16 vCPUs (AMD EPYC), summing to 4.7 min.", "r²SCAN+U search for the lowest filling of the orbitals, 2 runs (13 atoms, 18 k-points, spin-polarised, light settings): 8 to 12 s each on 4 vCPUs (AMD EPYC).", "r²SCAN+U relaxation, 2 runs (spin-polarised, 7 steps): 27 s (13 atoms, 245 k-points) and 2.0 min (26 atoms, 300 k-points) on 16 vCPUs (AMD EPYC).", "r²SCAN+U single point with band energies, 3 runs (13 atoms, 600 k-points, spin-polarised): from 19 s (bands at 25 k-points) to 36 s (bands at 396 k-points) on 16 vCPUs (AMD EPYC), summing to 81 s.", "Together these used 2.5 vCPU-hours."]}}